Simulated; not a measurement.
{"formula": "Ta5CrFe4", "space_group": "P4/mmm", "property": "plasma frequency and Fermi velocity", "method": {"name": "r²SCAN", "program": "The DFT code and BoltzTraP2 26.3.1", "known_error": "In our tests on 28 metals, its plasma frequencies missed the measured ones by 13% in the median and were mostly too high, most of all in the magnets Fe and FeSn, at 1.7 and 2.6 times the measured."}, "notes": ["BoltzTraP2 interpolated the bands from 2277 irreducible k-points. The sums over the Fermi surface are at 300 K, without spin–orbit coupling. The plasma frequency is Drude's, unscreened. All electrons are taken to have one mean free path λ, which isn't calculated. Correlations that make electrons heavier are left out.", "These are the figures of the magnetic order that is given, and can change much with that order.", "The remaining notes are on the crystal's structure and ground state.", "r²SCAN puts the magnetic metals Cr, Fe and Co too low in energy beside many of their compounds, so one that has been made can seem unstable, most of all where that element is among its competing phases.", "r²SCAN can give a metal moments that are too large, or that the real one lacks, and can choose the wrong order."], "values": {"plasma_frequency_eV": 3.97, "rms_fermi_velocity_1e5_m_per_s": 3.88, "resistivity_times_mean_free_path_1e-16_ohm_m2": 13.2, "lowest_plasma_frequency_eV": 3.18, "highest_plasma_frequency_eV": 4.31, "resistivity_times_mean_free_path_along_best_axis_1e-16_ohm_m2": 11.0, "resistivity_times_mean_free_path_along_worst_axis_1e-16_ohm_m2": 21.7, "spin_polarisation_of_current_percent": 34}, "structure": {"cell": {"a": 3.063, "c": 15.338}, "sites": [["Ta", "1a", 0, 0, 0], ["Ta", "2g", 0, 0, 0.2001], ["Ta", "2g", 0, 0, 0.4002], ["Cr", "1d", 0.5, 0.5, 0.5], ["Fe", "2h", 0.5, 0.5, 0.1004], ["Fe", "2h", 0.5, 0.5, 0.299]], "relaxed_in": "r²SCAN", "starting_structure": "a calculated one from the Alexandria database"}, "ground_state": {"method": "r²SCAN", "program": "dft", "energy_above_hull_meV_per_atom": 49, "magnetic_order": "ferrimagnetic"}, "notes_on_the_results": {"notes": ["The plasma frequency is 4.31 eV in the ab plane and 3.18 along c, with a root mean square of 3.97.", "The resistivity times λ is 11.0 × 10⁻¹⁶ Ω m² in the ab plane and 21.7 along c, with a harmonic mean of 13.2.", "The mean plasma frequency is 3.25 eV for the majority spin and 2.28 eV for the minority spin, which add in squares. In these sums the two spins have 0.48 and 0.10 states per eV and atom, with root-mean-square velocities of 3.49 and 5.35 × 10⁵ m/s. With one relaxation time, the current's spin polarisation is 34%, in favour of the majority spin."]}, "run_times": {"this_property": ["r²SCAN single point with band energies, 14 runs (10 atoms, 676 k-points, spin-polarised): from 15 s (bands at 63 k-points) to 39 s (bands at 320 k-points) on 16 vCPUs, summing to 6.3 min.", "BoltzTraP2, band interpolation and Boltzmann transport, 5 runs (10 atoms): from 8 s (17 bands, 63 irreducible k-points) to 44 s (18 bands, 2,277 irreducible k-points) on 4 vCPUs (Intel Xeon), summing to 86 s.", "Together these used 1.8 vCPU-hours."]}}